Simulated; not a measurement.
{"formula": "Sc2Pd2GaAl3", "space_group": "Cm", "property": "Bader charges", "method": {"name": "r²SCAN, with Bader's analysis of the density", "program": "our DFT code", "known_error": "In our tests on over 100 crystals, our DFT code's and VASP's mean charges of an element differed by 0.01 e in the median, and by about 0.3 e at most, in perchlorates, where our DFT code's match a calculation with all the electrons."}, "notes": ["Sites are numbered by element in the order of the structure's list, and are given only where an element's atoms differ by 0.05 e or more.", "A Bader charge is not an oxidation state: in a salt it's usually smaller, and in an alloy it also counts how the atoms share the space.", "Our own script averages the atoms' charges, and gives any maximum of the density on a bond between two like atoms of a non-metal or metalloid to those atoms.", "Electrons between the atoms, as in an electride, count as an atom's unless the density has a maximum there."], "structure": {"cell": {"a": 9.766, "b": 4.205, "c": 6.666, "beta": 90.34}, "sites": [["Sc", "2a", 0, 0, 0], ["Sc", "2a", 0.1509, 0, 0.5054], ["Pd", "2a", 0.2805, 0, 0.0022], ["Pd", "2a", 0.8682, 0, 0.5054], ["Ga", "2a", 0.447, 0, 0.7067], ["Al", "2a", 0.4373, 0, 0.3071], ["Al", "2a", 0.7133, 0, 0.2047], ["Al", "2a", 0.7121, 0, 0.8051]], "relaxed_in": "r²SCAN", "starting_structure": "a calculated one from the Open Quantum Materials Database"}, "values": {"mean_charges_e": {"Sc": 1.56, "Pd": -2.77, "Ga": -0.57, "Al": 1.0}, "charges_of_unlike_sites_e": {"Pd1": -2.95, "Pd2": -2.6, "Al1": 0.93, "Al2": 0.92, "Al3": 1.15}, "mean_basin_volumes_Å3": {"Sc": 11.8, "Pd": 28.6, "Ga": 19.6, "Al": 12.2}}, "ground_state": {"method": "r²SCAN", "program": "our DFT code", "energy_above_hull_meV_per_atom": 18, "magnetic_order": "none"}, "run_times": {"this_property": ["Our DFT code, r²SCAN single point with Bader charges (8 atoms, 750 k-points): 20 s on 16 vCPUs (AMD EPYC)."]}}